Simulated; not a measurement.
{"formula": "Rb2CaPaSe4", "space_group": "P2/m", "property": "refractive index and optical absorption", "method": {"name": "r²SCAN+rVV10 by independent particles, moved to HSE06's gap, without excitons, local fields, phonons or spin–orbit coupling", "program": "dft", "known_error": "We have no test on magnets, and in our tests on 54 other crystals with direct gaps over 1.2 eV, it missed the refractive index measured below the gap by 3% on average."}, "notes": ["Spin–orbit coupling, which is left out, splits a partly filled f shell, and may change the gap and this spectrum markedly.", "The onsets share the error of HSE06's gap. We have no test on such magnets, and in our tests on four magnetic dioxides of actinides HSE06 missed the measured gap by 0.3 eV on average.", "The remaining notes are on the crystal's structure and ground state.", "Few compounds of Pa have been made, so a missing competing phase is likelier than usual.", "A partly filled 5f shell has several states in r²SCAN, and a calculation can end in one that is up to 0.1 eV per atom above the lowest, with another gap and another ranking of the magnetic orders.", "r²SCAN puts the filled 5f levels of protactinium too high and the empty ones too low, so the real gap may be much wider than r²SCAN's.", "With spin–orbit coupling a gap in r²SCAN+rVV10 is usually too narrow, so it needn't be nearer the real one than the gap without.", "r²SCAN+rVV10 can choose the wrong magnetic order, or give one to a crystal that really has none."], "caution": "Some of these results are doubtful; see the notes after them.", "structure": {"cell": {"a": 7.398, "b": 4.321, "c": 8.249, "beta": 107.47}, "sites": [["Rb", "1a", 0, 0, 0], ["Rb", "1e", 0.5, 0.5, 0], ["Ca", "1f", 0, 0.5, 0.5], ["Pa", "1g", 0.5, 0, 0.5], ["Se", "2m", 0.2453, 0, 0.6983], ["Se", "2n", 0.2756, 0.5, 0.3004]], "relaxed_in": "r²SCAN+rVV10", "starting_structure": "a calculated one from the Alexandria database"}, "values": {"refractive_index_at_long_wavelengths": 2.12, "electronic_permittivity": 4.48, "refractive_index_at_589_nm": 2.21, "refractive_index_at_589_nm_by_polarisation": {"at 36° from c": 2.13, "along b": 2.24, "at 18° from a": 2.27}, "birefringence_at_long_wavelengths": 0.103, "birefringence_at_589_nm": 0.135, "abbe_number": null, "onset_of_direct_absorption_at_1_per_μm_eV": 2.46, "onset_above_band_gap_eV": 0.26, "onset_of_direct_absorption_at_10_per_μm_eV": 4.44, "direct_absorption_at_589_nm_per_μm": 0, "efficiency_of_an_ideal_solar_cell_0.5_μm_thick_by_direct_absorption_percent": 8.8}, "ground_state": {"method": "r²SCAN+rVV10", "program": "dft", "energy_above_hull_meV_per_atom": 0, "magnetic_order": "antiferromagnetic"}, "notes_on_the_results": {"notes": ["Every transition is moved up by 1.37 eV, which makes the least direct gap 2.22 eV, as in HSE06. That is also its band gap, to within 0.02 eV.", "The transition across r²SCAN+rVV10's least direct gap is forbidden or nearly so: its Kane energy 2|p|²/m is under 0.01 eV. No transition at that point up to 3.0 eV higher has a mean Kane energy of 1 eV.", "Some polarisation reaches 1 per μm at 2.43 eV, and each has done so by 2.74 eV. But they don't all reach it at once until 4.01 eV.", "Up to 9 eV, the mean ε₂, smoothed by 0.1 eV, has peaks of 0.21 at 2.6 eV, 5.8 at 5.1 eV and 6.2 at 8.4 eV.", "The mean index rises by 0.0777 from 656 to 486 nm, for an Abbe number of 15.6, which doesn't count, since the crystal absorbs at or near those wavelengths.", "Sunlight (AM1.5G) offers 10.5 mA/cm² above the band gap of 2.21 eV, of which a film 500 nm thick on a mirror, with no reflection at its front, absorbs 5.1. With only the radiative loss of a perfect absorber with that gap, a film's efficiency would be 8.8%. That is as uncertain as the absorption near the edge.", "The shift exceeds the gap that it corrects, so the strength of the absorption near the edge is uncertain. Where that absorption is strong, the index is uncertain too, even at long wavelengths. In a magnet one shift for all transitions is crude, and those within an ion's own shell, which colour many such crystals, are missing. With Pa, spin–orbit coupling could lower the edge by anything from almost nothing to about 1.2 eV, and no value from this spectrum is corrected for that. If p, d or f levels of Pa form a band edge, spin–orbit coupling mixes them, which can brighten a weak or forbidden transition, though not one that parity forbids, and can shrink the spread between polarisations. r²SCAN+rVV10 misplaces the f levels of Pa, so the transitions from or to them are unreliable.", "The remaining notes are on the crystal's structure and ground state.", "The ground state's moments on protactinium are the spins alone, without the orbital moments that spin–orbit coupling brings. The real moments on protactinium, and their order, may be quite different, or they may vanish."]}, "run_times": {"this_property": ["HSE06 single point with band energies (16 atoms, 20 k-points, bands at 7 k-points, spin-polarised): 17 min on 16 vCPUs (Intel Xeon).", "HSE06 single point with band energies (16 atoms, 20 k-points, bands at 7 k-points, spin-polarised): 9.3 min on 32 vCPUs (Intel Xeon).", "PBEsol+U single point, 3 runs (16 atoms, 6 k-points, spin-polarised): 21 s to 2.5 min each on 4 vCPUs (Intel Xeon), summing to 3.5 min.", "PBEsol+U search for the lowest filling of the orbitals (16 atoms, 6 k-points, spin-polarised, light settings): 7.5 min on 4 vCPUs (Intel Xeon).", "r²SCAN+rVV10 single point with independent-particle optics, 2 runs (16 atoms, 90 k-points, spin-polarised): 55 s (1 k-point for the optics, 60 empty bands) and 52 min (122 empty bands, k·p interpolation between the k-points) on 16 vCPUs.", "Together these used 24 vCPU-hours."]}}